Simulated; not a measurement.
{"formula": "CoTi2Se4", "space_group": "C2/m", "property": "magnetic moments under pressure", "method": {"name": "r²SCAN, from cells of slightly less and more volume with the shape and atoms relaxed, at 0 K", "program": "dft", "known_error": "In our tests of r²SCAN on three strongly magnetic metals, the net moment's fall with pressure was within 12% of the measured one in two of them, but three times too small in YFe₂, and in 29 crystals whose d ln m/d ln V was 1 or more, another meta-GGA found no magnetic order in half, and typically differed by a factor of two in the rest."}, "notes": ["The remaining notes are on the crystal's structure and ground state.", "Without a U, r²SCAN can turn an insulating sulfide or selenide with moments into a metal, as r²SCAN did GaV₄S₈ in our tests, though most such metals had no gap in HSE06 either.", "r²SCAN can give a metal moments that are too large, or that the real one lacks, and can choose the wrong order.", "r²SCAN puts the magnetic metals Cr, Fe and Co too low in energy beside many of their compounds, so this crystal's energy above the hull may be too high."], "structure": {"cell": {"a": 13.382, "b": 3.599, "c": 6.223, "beta": 117.6}, "sites": [["Co", "2a", 0, 0, 0], ["Ti", "4i", 0.2494, 0, 0.2648], ["Se", "4i", 0.1182, 0, 0.4538], ["Se", "4i", 0.3757, 0, 0.0429]], "relaxed_in": "r²SCAN", "starting_structure": "a calculated one from the Materials Project"}, "values": {"log_moment_slope_with_log_volume": 1.18, "hydrostatic_bulk_modulus_GPa": 70.8}, "ground_state": {"method": "r²SCAN", "program": "dft", "energy_above_hull_meV_per_atom": 25, "magnetic_order": "antiferromagnetic"}, "notes_on_the_results": {"notes": ["With 2% less and more volume (steps of 0.02 in ln V), and the shape and atoms relaxed, in the same magnetic order, the pressure changes by +1.49 and −1.35 GPa, which is a bulk modulus of 70.8 GPa. Each 1% of volume changes a by 0.38%, b by 0.29% and c by 0.36%, and the angles too.", "The integral of the spin density's size, which is 0.35 μB per atom, changes by −2.27% when squeezed and by +2.44% when stretched, so d ln m/d ln V is 1.18."]}, "run_times": {"this_property": ["r²SCAN relaxation in a fixed cell, 9 runs (14 atoms, 7×7×7 k-mesh, spin-polarised): from 39 s (2 steps) to 91 s (4 steps) on 16 vCPUs (AMD EPYC), summing to 9.8 min."]}}